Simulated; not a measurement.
{"formula": "Sr8Bi5S", "space_group": "I-4", "property": "plasma frequency and Fermi velocity", "method": {"name": "r²SCAN+rVV10", "program": "The DFT code and BoltzTraP2 26.3.1", "known_error": "In our tests on 28 metals, its plasma frequencies missed the measured ones by 13% in the median and were mostly too high, most of all in the magnets Fe and FeSn, at 1.7 and 2.6 times the measured."}, "notes": ["BoltzTraP2 interpolated the bands from 186 irreducible k-points. The sums over the Fermi surface are at 300 K, without spin–orbit coupling. The plasma frequency is Drude's, unscreened. All electrons are taken to have one mean free path λ, which isn't calculated. Correlations that make electrons heavier are left out."], "caution": "The crystal's structure or ground state is in some doubt; see the notes after the results.", "structure": {"cell": {"a": 9.909, "c": 10.099}, "sites": [["Sr", "8g", 0.0646, 0.1949, 0.2973], ["Sr", "8g", 0.0768, 0.3229, 0.9419], ["Bi", "2a", 0, 0, 0], ["Bi", "8g", 0.1261, 0.2512, 0.6206], ["S", "2c", 0, 0.5, 0.25]], "relaxed_in": "r²SCAN+rVV10", "starting_structure": "a calculated one from the Alexandria database"}, "values": {"plasma_frequency_eV": 1.43, "rms_fermi_velocity_1e5_m_per_s": 2.32, "resistivity_times_mean_free_path_1e-16_ohm_m2": 59.7, "lowest_plasma_frequency_eV": 1.43, "highest_plasma_frequency_eV": 1.44, "resistivity_times_mean_free_path_along_best_axis_1e-16_ohm_m2": 58.5, "resistivity_times_mean_free_path_along_worst_axis_1e-16_ohm_m2": 62.4}, "ground_state": {"method": "r²SCAN+rVV10", "program": "dft", "energy_above_hull_meV_per_atom": 47, "magnetic_order": "none"}, "notes_on_the_results": {"notes": ["The plasma frequency is 1.43 eV in the ab plane and 1.44 along c, with a root mean square of 1.43. On their own k-mesh, these sums have 0.52 states per eV and atom at the Fermi level.", "The resistivity times λ is 58.5 × 10⁻¹⁶ Ω m² in the ab plane and 62.4 along c, with a harmonic mean of 59.7.", "The remaining notes are on the crystal's structure and ground state.", "The ground state's Fermi level lies about 0.4 eV below a gap of about 1.1 eV, with 1 hole between them for every 14 atoms.", "Spin–orbit coupling takes the ground state's density of states at the Fermi level from 0.51 to 0.34 per eV per atom. So large a change may come from a sharp peak, and is then unreliable."]}, "run_times": {"this_property": ["r²SCAN+rVV10 single point with band energies, 5 runs (14 atoms, 96 k-points): from 15 s (bands at 32 k-points) to 88 s (bands at 320 k-points) on 16 vCPUs, summing to 3.7 min.", "BoltzTraP2, band interpolation and Boltzmann transport, 3 runs (14 atoms, 5 bands): from 2 s (32 irreducible k-points) to 3 s (186 irreducible k-points) on 4 vCPUs (Intel Xeon), summing to 7 s.", "Together these used 59 vCPU-minutes."]}}